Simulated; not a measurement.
{"formula": "MoPdAu", "space_group": "I4mm", "property": "electric field gradients and quadrupole couplings", "method": {"name": "r²SCAN", "program": "our DFT code", "known_error": "In our tests on 74 crystals, 83 quadrupole couplings of various elements lay typically 10% from the measured ones, and within 25% four times in five, though small ones can be far off."}, "notes": ["The gradients are for atoms at rest. Vzz is the tensor's principal value of largest size. A coupling is the size of eQVzz/h, for the isotope's tabulated quadrupole moment Q (Stone, IAEA, INDC(NDS)-0833, 2021). The gradients are calculated with harder PAW data than usual, which can change the gradients at elements other than Au by about a tenth.", "Spin–orbit coupling is left out, which can move the gradients at and beside Au. In our tests it moved some heavy elements' by next to nothing, and Bi's in Bi₂Se₃ by over half.", "The gradient at Pd is what is left of large parts that cancel. In our repeats of gradients over 0.3 × 10²¹ V/m² that passed our other checks, our DFT code's and VASP's sizes differed by over a quarter at 3 of 36 sites of Pd and 12 of 55 of Pt."], "caution": "Some of these results are doubtful; see the notes after them.", "values": {"sites": {"Mo": {"Vzz_1e21_V_per_m2": 2.28, "asymmetry": 0.0, "isotope": "95Mo", "quadrupole_coupling_size_MHz": 1.21, "highest_NQR_line_MHz": 0.364}, "Pd": {"Vzz_1e21_V_per_m2": 1.08, "asymmetry": 0.0, "isotope": "105Pd", "quadrupole_coupling_size_MHz": 17.3, "highest_NQR_line_MHz": 5.18}}}, "structure": {"cell": {"a": 2.789, "c": 12.161}, "sites": [["Mo", "2a", 0, 0, 0], ["Pd", "2a", 0, 0, 0.3464], ["Au", "2a", 0, 0, 0.6703]], "relaxed_in": "r²SCAN", "starting_structure": "a calculated one from the Alexandria database"}, "ground_state": {"method": "r²SCAN", "program": "our DFT code", "energy_above_hull_meV_per_atom": 113, "magnetic_order": "none"}, "notes_on_the_results": {"notes": ["At Au, a coarser mesh of k-points changes the gradient by 17%.", "By Löwdin's projections, Au's d orbitals hold 9.62 electrons, and dxy + dx²−y² − (dxz + dyz)/2 − dz² is +0.03, with z along the axis of Vzz. These counts move charge from anions to cations, so they compare only between sites with like neighbours, and to about 0.03 electron. A positive imbalance makes Vzz more positive, but uneven p orbitals, which aren't counted, often outweigh it.", "At Mo and Pd, a coarser mesh of k-points may change the gradient by up to a quarter, or by 0.04 × 10²¹ V/m² where it is small."]}, "run_times": {"this_property": ["Our DFT code, r²SCAN single point with electric field gradients (3 atoms, 21,600 k-points, 800 eV cutoff): 47 s on 16 vCPUs (AMD EPYC).", "Our DFT code, r²SCAN single point with electric field gradients (3 atoms, 8,575 k-points, 800 eV cutoff): 94 s on 4 vCPUs (AMD EPYC).", "Our DFT code, r²SCAN single point (3 atoms, 4,608 k-points): 22 s on 4 vCPUs (Intel Xeon).", "Together these used 20 vCPU-minutes."]}}